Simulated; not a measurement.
{"formula": "Rb2MgU2Te6", "space_group": "C2/m", "property": "electric field gradients and quadrupole couplings", "method": {"name": "r²SCAN+rVV10", "program": "dft", "known_error": "In our tests on 74 crystals, none a known magnet or with a U, 83 quadrupole couplings lay typically 10% from the measured ones, but small ones can be far off, and in four salts with nearly degenerate d orbitals Fe's Mössbauer splittings were mostly 1.6 to 3 times too large."}, "notes": ["The gradients are for atoms at rest. Vzz is the tensor's principal value of largest size. A coupling is the size of eQVzz/h, for the isotope's tabulated quadrupole moment Q (Stone, IAEA, INDC(NDS)-0833, 2021). A site's number counts its element's sites in the structure's order.", "Spin–orbit coupling is left out, which can move the gradients at and beside U and Te. In our tests it moved some heavy elements' by next to nothing, and Bi's in Bi₂Se₃ by over half.", "The gradients are those of the magnetic state, whose order, uneven filling of the orbitals or slight distortion can give a site a gradient or an asymmetry that the structure's symmetry forbids. Where it makes a site's atoms differ, the largest is given. An NQR line leaves out the hyperfine field of that order, which would split it.", "The remaining notes are on the crystal's structure and ground state.", "A partly filled 5f shell has several states in r²SCAN, and a calculation can end in one that is up to 0.1 eV per atom above the lowest, with another gap and another ranking of the magnetic orders.", "The ground state's moments on uranium are the spins alone, without the orbital moments that spin–orbit coupling brings. The real moments on uranium, and their order, may be quite different, or they may vanish.", "The ground state's band edges weren't searched for again with spin–orbit coupling, so its gap with that may be too wide. The ground state's two gaps alone don't show whether spin–orbit coupling has inverted the bands.", "r²SCAN+rVV10 can choose the wrong magnetic order, or give one to a crystal that really has none."], "caution": "Some of these results are doubtful; see the notes after them.", "values": {"sites": {"Rb": {"Vzz_1e21_V_per_m2": -3.46, "asymmetry": 0.02, "isotope": "87Rb", "quadrupole_coupling_size_MHz": 11.2, "highest_NQR_line_MHz": 5.59}, "Mg": {"Vzz_1e21_V_per_m2": -0.153, "asymmetry": 0.94, "Vzz_axis": "at 47° to its shortest bond (to Te)", "isotope": "25Mg", "quadrupole_coupling_size_MHz": 0.736, "highest_NQR_line_MHz": 0.197}, "U": {"Vzz_1e21_V_per_m2": null}, "Te1": {"Vzz_1e21_V_per_m2": 5.43, "asymmetry": 0.0}, "Te2": {"Vzz_1e21_V_per_m2": 5.12, "asymmetry": 0.88}}}, "structure": {"cell": {"a": 7.584, "b": 13.122, "c": 8.996, "beta": 106.39}, "sites": [["Rb", "4g", 0, 0.1678, 0], ["Mg", "2c", 0, 0, 0.5], ["U", "4h", 0, 0.3325, 0.5], ["Te", "4i", 0.2686, 0, 0.2998], ["Te", "8j", 0.2331, 0.1633, 0.6981]], "relaxed_in": "r²SCAN+rVV10", "starting_structure": "a calculated one from the Alexandria database"}, "ground_state": {"method": "r²SCAN+rVV10", "program": "dft", "energy_above_hull_meV_per_atom": 42, "magnetic_order": "antiferromagnetic", "kind_of_order_is_decided_in_this_method": false}, "notes_on_the_results": {"notes": ["In 10²¹ V/m², Vzz comes out as −3.05 (asymmetry 0.84) at U. That isn't given as a value, since the f shell may be partly filled, and this calculation can't be relied on for which of its orbitals are filled.", "Where the asymmetry is near 1, Vzz's sign and axis say little.", "The remaining notes are on the crystal's structure and ground state.", "The magnetic order is undecided, since the lowest states are too close to rank with confidence.", "In r²SCAN+rVV10, a gap as narrow as this crystal's is often half the real one, or less."]}, "run_times": {"this_property": ["r²SCAN+rVV10 single point with electric field gradients (22 atoms, 50 k-points, spin-polarised): 2.3 min on 16 vCPUs (Intel Xeon)."]}}